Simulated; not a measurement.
{"formula": "BaPtZnGe2", "space_group": "I-4m2", "property": "Bader charges", "method": {"name": "r²SCAN, with Bader's analysis of the density", "program": "our DFT code", "known_error": "In our tests on over 100 crystals, our DFT code's and VASP's mean charges of an element differed by 0.01 e in the median, and by about 0.3 e at most, in perchlorates, where our DFT code's match a calculation with all the electrons."}, "notes": ["A Bader charge is not an oxidation state: in a salt it's usually smaller, and in an alloy it also counts how the atoms share the space.", "Our own script averages the atoms' charges, and gives any maximum of the density on a bond between two like atoms of a non-metal or metalloid to those atoms.", "Electrons between the atoms, as in an electride, count as an atom's unless the density has a maximum there.", "The values leave out spin–orbit coupling."], "structure": {"cell": {"a": 4.412, "c": 11.049}, "sites": [["Ba", "2a", 0, 0, 0], ["Pt", "2c", 0, 0.5, 0.25], ["Zn", "2d", 0, 0.5, 0.75], ["Ge", "4e", 0, 0, 0.3675]], "relaxed_in": "r²SCAN", "starting_structure": "a calculated one from the Alexandria database"}, "values": {"mean_charges_e": {"Ba": 1.27, "Pt": -0.98, "Zn": 0.26, "Ge": -0.27}, "mean_basin_volumes_Å3": {"Ba": 25.1, "Pt": 24.6, "Zn": 15.3, "Ge": 21.3}}, "ground_state": {"method": "r²SCAN", "program": "our DFT code", "energy_above_hull_meV_per_atom": 81, "magnetic_order": "none"}, "run_times": {"this_property": ["Our DFT code, r²SCAN single point with Bader charges (5 atoms, 864 k-points): 28 s on 4 vCPUs (AMD EPYC)."]}}